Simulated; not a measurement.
{"formula": "Ni21Si2B6", "space_group": "Fm-3m", "property": "orbital make-up of the electronic states", "method": {"name": "r²SCAN, with Löwdin's projections of the states", "program": "our DFT code", "known_error": "In our tests on 61 crystals, our DFT code and VASP agreed within 0.05 eV on a centre and 1 point on a share nine times in ten, but another choice of orbitals often changes a share by 10 to 60% of itself, and typically moves a centre by 0.1 eV, or by 0.3 for an early metal's d and 0.7 for a metal's p."}, "notes": ["Our DFT code projects the states on free atoms' orbitals, made orthogonal by Löwdin's method, and our own script averages over energy, so counts and shares are approximate.", "A shell's centre is the mean energy of the middle 80% of its filled states, over all its element's atoms, and its marks are the means around their 10% and 90% points. Its count includes its share of the bonds, so a formally empty shell has one too.", "Energies are from the Fermi level, and states are counted down to −12 eV, or −17 for Si 3p and B 2p. A shell may have gaps between its marks, so its centre is a mean and needn't be a level. Weight in a distant band can pull a mark far out, and the centre too.", "Densities of states are of both spins, and are converged to about 5%, except beside narrow peaks and in dips. Those at the Fermi level are averaged over about 0.1 eV, so beside a steep edge they take in its tail.", "The rest of the states lies in shells that aren't named, such as most elements' outer s, or in no orbital, as between the atoms. Most metals' empty p shells aren't projected on, so their neighbours' counts and shares take in part of that weight.", "The remaining notes are on the crystal's structure and ground state.", "r²SCAN can give a metal moments that are too large, or that the real one lacks, and can choose the wrong order."], "values": {"filled_shells": {"Ni 3d": {"electrons_per_atom": 8.8, "centre_eV": -2.33, "lower_mark_eV": -4.6, "upper_mark_eV": -0.6}, "Si 3p": {"electrons_per_atom": 3.0, "centre_eV": -4.75, "lower_mark_eV": -7.0, "upper_mark_eV": -1.8}, "B 2p": {"electrons_per_atom": 2.8, "centre_eV": -4.94, "lower_mark_eV": -7.1, "upper_mark_eV": -2.4}}, "states_at_the_fermi_level_per_eV_per_atom": 0.54, "mean_states_per_eV_per_atom_in_ranges_from_the_fermi_level": {"−1.5 to 0 eV": 1.43, "−0.3 to 0 eV": 0.65, "0 to 0.3 eV": 0.51, "0 to 1.5 eV": 0.4}, "shares_at_the_fermi_level_percent": {"Ni 3d": 83, "B 2p": 7, "Si 3p": 3, "the rest": 8}, "states_at_the_fermi_level_per_eV_per_atom_of_its_element": {"Ni 3d": 0.62, "Si 3p": 0.24, "B 2p": 0.17}}, "structure": {"cell": {"a": 10.318}, "sites": [["Ni", "4a", 0, 0, 0], ["Ni", "32f", 0.3792, 0.3792, 0.3792], ["Ni", "48h", 0, 0.1688, 0.1688], ["Si", "8c", 0.25, 0.25, 0.25], ["B", "24e", 0.2737, 0, 0]], "relaxed_in": "r²SCAN", "starting_structure": "a calculated one from the Alexandria database"}, "ground_state": {"method": "r²SCAN", "program": "our DFT code", "energy_above_hull_meV_per_atom": 12, "magnetic_order": "ferromagnetic"}, "notes_on_the_results": {"notes": ["Within 1.5 eV of the Fermi level the density of states, per eV and atom and averaged over about 0.1 eV, is highest (2.25) at −1.30 eV. Within 1.5 eV of the Fermi level it is lowest (0.14) at +1.45 eV."]}, "run_times": {"this_property": ["Our DFT code, r²SCAN single point with density of states (29 atoms, 6×6×6 k-mesh, 11×11×11 k-mesh for the density of states, spin-polarised): 86 s on 16 vCPUs (Intel Xeon)."]}}